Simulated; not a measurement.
{"formula": "SrMg3SnN4", "space_group": "Cm", "property": "electronic permittivity and Born charges", "method": {"name": "HSE06 perturbation theory, with the ions held, on the structure from r²SCAN", "program": "dft", "known_error": "In our tests of HSE06 on 19 crystals without moments, the electronic permittivity was typically 2% from the measured one, and at worst 35% too low."}, "notes": ["The indices and the reflectance, at normal incidence, hold well below the gap and above the vibrations, and the polarisability is by Clausius and Mossotti's relation. A single permittivity is a mean over directions, and the single index and the reflectance follow from the mean electronic permittivity. The principal indices are listed lowest first, and the birefringence is their spread.", "Tensors have x along a and y in the plane of a and b, and a Born tensor is that of the atom at its site's listed position, with a row for each direction of the field. An element's sites are numbered in the structure's order.", "The structure's stability wasn't tested in HSE06.", "The values leave out spin–orbit coupling.", "The remaining notes are on the crystal's structure and ground state.", "The gap in r²SCAN is typically 20 to 30% too narrow, by our tests."], "caution": "Some of these results are doubtful; see the notes after them.", "structure": {"cell": {"a": 12.083, "b": 3.453, "c": 8.53, "beta": 134.4}, "sites": [["Sr", "2a", 0, 0, 0], ["Mg", "2a", 0.176, 0, 0.8396], ["Mg", "2a", 0.3687, 0, 0.5541], ["Mg", "2a", 0.8035, 0, 0.1846], ["Sn", "2a", 0.6291, 0, 0.458], ["N", "2a", 0.2334, 0, 0.6591], ["N", "2a", 0.3999, 0, 0.1829], ["N", "2a", 0.5886, 0, 0.8559], ["N", "2a", 0.7475, 0, 0.3628]], "relaxed_in": "r²SCAN", "starting_structure": "a calculated one, made by putting other elements into a structure from the Materials Project or the Crystallography Open Database and relaxing it with the learned potential PET-OMat"}, "values": {"electronic_permittivity": 5.33, "refractive_index": 2.31, "principal_refractive_indices": [2.298, 2.306, 2.321], "birefringence": 0.023, "reflectance_below_the_gap": 0.156, "electronic_polarisability_Å3_per_formula_unit": 17.9, "electronic_permittivity_tensor": [[5.3, 0, 0.04], [0, 5.32, 0], [0.04, 0, 5.37]], "born_charges_e": [{"site": "Sr", "mean": 2.67, "tensor": [[2.57, 0, -0.11], [0, 2.62, 0], [-0.12, 0, 2.83]]}, {"site": "Mg1", "mean": 1.78, "tensor": [[1.61, 0, 0.25], [0, 1.61, 0], [-0.07, 0, 2.14]]}, {"site": "Mg2", "mean": 1.68, "tensor": [[1.8, 0, 0.22], [0, 1.65, 0], [0.26, 0, 1.6]]}, {"site": "Mg3", "mean": 1.78, "tensor": [[1.96, 0, -0.26], [0, 1.65, 0], [0.24, 0, 1.73]]}, {"site": "Sn", "mean": 3.01, "tensor": [[3.06, 0, -0.06], [0, 3.6, 0], [-0.03, 0, 2.37]]}, {"site": "N1", "mean": -2.83, "tensor": [[-2.37, 0, 0.12], [0, -3.54, 0], [0.13, 0, -2.57]]}, {"site": "N2", "mean": -2.65, "tensor": [[-2.76, 0, -0.45], [0, -2.37, 0], [-0.37, 0, -2.8]]}, {"site": "N3", "mean": -2.77, "tensor": [[-2.73, 0, -0.14], [0, -2.76, 0], [-0.15, 0, -2.83]]}, {"site": "N4", "mean": -2.69, "tensor": [[-3.12, 0, 0.43], [0, -2.46, 0], [0.12, 0, -2.48]]}]}, "ground_state": {"method": "r²SCAN", "program": "dft", "energy_above_hull_meV_per_atom": 34, "magnetic_order": "none"}, "notes_on_the_results": {"notes": ["Where the gap without exact exchange is narrow or closed, as it is here, HSE06's electronic permittivity can be far off.", "The remaining notes are on the crystal's structure and ground state.", "The crystal lies 34 meV per atom above another structure of this formula, one built by analogy with a form of SrMg₃SiN₄, in space group I4_1/a."]}, "run_times": {"this_property": ["HSE06 single point (9 atoms, 81 k-points): 18 s on 16 vCPUs (Intel Xeon).", "HSE06 DFPT permittivity and Born charges with their ground state (9 atoms, 81 k-points, further k-points of its own for the field's response): 2.4 min on 16 vCPUs (Intel Xeon).", "Together these used 43 vCPU-minutes."]}}